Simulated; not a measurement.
{"material": "Fm-3m Au(111) on Fm-3m Co(111)", "family": "joints between two conductors", "design": {"substrate": "Co Fm-3m", "film": "Au", "fit": 1}, "method": "One abrupt interface between two stoichiometric slabs in vacuum, at 0 K, with the film strained to the substrate. Indices are on the axes of each space group's standard setting. Each crystal was relaxed beforehand in r²SCAN+rVV10 in VASP. The learned potential PET-MAD ranked its faces and endings, and with D3 chose the arrangement, and but for magnetic metals and some other magnets set the film's thinning and inner displacements and each slab's far face, which DFT holds as they are. r²SCAN+rVV10 in our DFT code (PAW, 480 eV, dipole correction) relaxed up to 6 Å on each side of the interface, and the same atoms of each slab alone, for up to three pairs of endings. The values are those of the pair with the highest work of separation less the cost of its two cuts, which is the potential's less what the bare slabs gain in DFT.", "check_against_measurements": {"summary": "The works were compared with published values for 30 pairs. The 6 pairs of solid elements, whose values rest on estimated surface energies, were 0.27 J/m² off (root mean square), but the 24 of a metal on a carbide, nitride or boride, mostly measured as liquid drops and then raised by 28% (the median by which the solid metals' calculated surface energies exceed their liquids' measured surface tensions), were 1.3 J/m² too high on average, and their differences hardly beat predicting none (1.15 against 1.26 J/m²). The work functions of 41 faces, nearly all of elements, were 0.31 eV off, and 0.11 eV too low on average. Works between other compounds, and the distance, are unchecked. About a fifth of the library was added after this comparison: most of its magnets, ordered alloys and semimetals, every crystal of over 24 atoms, and those with Pr, Nd or a noble gas.", "properties": {"work of separation": {"bar": "missed, with an error in a change of 1.18 J/m², against a bar of 0.45 and 1.44 for predicting no change", "least_change_taken_as_resolved": "1.45 J/m²"}, "contact potential": {"bar": "missed, with an error in a change of 0.41 eV, against a bar of 0.30 and 0.82 for predicting no change", "least_change_taken_as_resolved": "0.45 eV"}}}, "warnings": ["Nothing tests how far the two crystals would react in time, or whether this interface could be grown. Other faces, endings or oxygen contents can give very different values."], "substrate": {"formula": "Co", "space_group": "Fm-3m", "lattice_lengths_A": [3.502, 3.502, 3.502], "face": "(111)", "cells_in_the_ending": 1, "outer_planes_before_relaxing": "Co, Co at 2.0 Å", "bare_work_function_eV": 5.19}, "film": {"formula": "Au", "space_group": "Fm-3m", "lattice_lengths_A": [4.112, 4.112, 4.112], "face": "(111)", "cells_in_the_ending": 1, "outer_planes_before_relaxing": "Au, Au at 2.4 Å", "note": "The lattice lengths are the unstrained crystal's, and the bare levels the strained film's.", "bare_work_function_eV": 5.29}, "fit": "3 cells of Au(111) on 4 of Co(111), with [11-2] along [10-1], in 21.2 Å² and 39 atoms; the film is strained by −1.6% and −1.6% in the plane and +2.3% along its normal", "values": {"work_of_separation_J_per_m2": 3.01, "shortest_distance_across_A": 2.53, "contact_potential_eV": 0.09}, "standard_errors": {}, "definitions": {"work_of_separation_J_per_m2": "The energy to part the interface into two relaxed slabs, with the film still strained.", "shortest_distance_across_A": "The shortest distance between an atom of the substrate and one of the film.", "contact_potential_eV": "The film's work function less the substrate's, on the bare faces that join."}, "search": ["the learned potential PET-MAD, with D3's dispersion, relaxed 32 placings, and has a work of separation of 3.21 J/m² for this one", "the potential has no spin, and was given Ni in place of Co", "in the search, ferromagnetic Co kept its bulk's structure throughout"], "other_endings": [], "bonding": "shortest distance across 2.53 Å (Au–Co, the film's atom first); contacts within 1.17 times their covalent radii and 0.7 Å of both atoms' shortest: Au–Co 32.9 per nm² at 2.53–2.70 Å", "structure": {"cell_A": [[4.953, 0.0, 0.0], [-2.476, 4.289, 0.0], [0.0, 0.0, 35.84]], "symbols": "Co Co Co Co Co Co Co Co Co Co Co Co Co Co Co Co Co Co Co Co Co Co Co Co Au Au Au Au Au Au Au Au Au Au Au Au Au Au Au", "substrate_atoms": 24, "positions_from_the_learned_potential_A": [[1.24, 0.71, 6.81], [0.0, 1.43, 8.83], [0.0, 0.0, 10.85], [1.24, 0.71, 12.88], [-0.0, 1.43, 14.9], [0.0, 0.0, 16.92], [-0.0, 2.86, 6.81], [-1.24, 3.57, 8.83], [-1.24, 2.14, 10.85], [-0.0, 2.86, 12.88], [-1.24, 3.57, 14.9], [-1.24, 2.14, 16.92], [3.71, 0.71, 6.81], [2.48, 1.43, 8.83], [2.48, -0.0, 10.85], [3.71, 0.71, 12.88], [2.48, 1.43, 14.9], [2.48, -0.0, 16.92], [2.48, 2.86, 6.81], [1.24, 3.57, 8.83], [1.24, 2.14, 10.85], [2.48, 2.86, 12.88], [1.24, 3.57, 14.9], [1.24, 2.14, 16.92], [-0.81, 1.43, 29.03], [0.01, 2.86, 26.54], [-1.64, 2.87, 24.11], [-0.82, 1.45, 21.68], [0.01, 2.86, 19.16], [1.67, 2.86, 29.03], [0.01, 0.0, 26.54], [3.31, 0.01, 24.11], [1.66, 2.85, 21.68], [0.01, 0.0, 19.37], [1.67, 0.0, 29.03], [2.49, 1.43, 26.54], [0.84, 1.44, 24.11], [1.69, 0.0, 21.68], [2.49, 1.43, 19.17]], "relaxed_positions_A": [[1.24, 0.71, 6.81], [0.0, 1.43, 8.83], [0.0, 0.0, 10.85], [1.24, 0.71, 12.87], [-0.0, 1.43, 14.9], [-0.0, -0.0, 16.81], [0.0, 2.86, 6.81], [-1.24, 3.57, 8.83], [-1.24, 2.14, 10.85], [0.0, 2.86, 12.87], [-1.23, 3.57, 14.9], [-1.23, 2.15, 16.9], [3.71, 0.71, 6.81], [2.48, 1.43, 8.83], [2.48, 0.0, 10.85], [3.72, 0.71, 12.88], [2.48, 1.43, 14.92], [2.48, -0.01, 16.9], [2.48, 2.86, 6.81], [1.24, 3.57, 8.83], [1.24, 2.14, 10.85], [2.48, 2.86, 12.87], [1.23, 3.57, 14.9], [1.23, 2.14, 16.9], [-0.79, 1.46, 29.02], [0.03, 2.89, 26.52], [-1.62, 2.9, 24.09], [-0.82, 1.45, 21.68], [0.0, 2.85, 19.19], [1.69, 2.89, 29.02], [0.03, 0.03, 26.52], [3.33, 0.04, 24.09], [1.66, 2.85, 21.68], [0.0, -0.01, 19.34], [1.69, 0.03, 29.02], [2.51, 1.46, 26.52], [0.86, 1.47, 24.09], [1.68, 0.01, 21.68], [2.48, 1.42, 19.18]], "largest_force_eV_per_A": 0.041}, "run_times": ["structure search with the learned potential PET-MAD and D3 (39 atoms): 65 s on 16 vCPUs (AMD EPYC).", "r²SCAN+rVV10 relaxation of a slab in our DFT code, 3 runs (15 to 39 atoms): 28 to 155 s each on 16 vCPUs (AMD EPYC, Intel Xeon).", "r²SCAN+rVV10 single point of a slab in our DFT code, 3 runs (15 to 39 atoms): 19 to 413 s each on 16 vCPUs (AMD EPYC, Intel Xeon)."]}